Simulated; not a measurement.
{"formula": "Fe3Al2Si4", "space_group": "Cmcm", "property": "vacancy", "of": {"defect": "Si vacancy", "site": ["Si", "4c", 0, 0.9539, 0.25], "charge": 0}, "method": {"name": "r²SCAN supercell, relaxed in a fixed cell", "program": "dft", "known_error": "In 25 pure metals the vacancy's energy was 0.3 eV from the measured one on average and up to 1.1 eV off; no alloy or metallic compound was checked, and of magnetic compounds only two oxides, whose O vacancies were 0.3 and 0.9 eV too high."}, "notes": ["It is in a supercell of 90 atoms that repeats every 10.0 Å.", "In the compound the chemical potential of Si is at most its element's, and wherever it is lower, the vacancy costs less by as much.", "An element's sites are numbered in the order in which the structure lists them.", "The remaining notes are on the crystal's structure and ground state.", "r²SCAN puts the magnetic metals Cr, Fe and Co too low in energy beside many of their compounds, so one that has been made can seem unstable, most of all where that element is among its competing phases."], "caution": "Some of these results are doubtful; see the notes after them.", "values": {"formation_energy_with_its_atom_put_in_its_element_eV": 1.18, "the_same_with_no_atom_moved_eV": 2.23, "element_as": "Si (space group Fd-3m)", "change_of_net_moment_muB": null}, "structure": {"cell": {"a": 3.626, "b": 12.121, "c": 9.977}, "sites": [["Fe", "4c", 0, 0.1471, 0.25], ["Fe", "8f", 0, 0.35, 0.1258], ["Al", "8f", 0, 0.4425, 0.6097], ["Si", "4c", 0, 0.7585, 0.25], ["Si", "4c", 0, 0.9539, 0.25], ["Si", "8f", 0, 0.1809, 0.0134]], "relaxed_in": "r²SCAN", "starting_structure": "a measured one from the Crystallography Open Database"}, "ground_state": {"method": "r²SCAN", "program": "dft", "energy_above_hull_meV_per_atom": 26, "magnetic_order": "none"}, "notes_on_the_results": {"notes": ["Of the sites that DFT relaxed, the cheapest is Si2.", "Relaxing moves the nearest atoms: 5 Fe by 0.11 Å outwards on average; 1 Si by 0.56 Å inwards; 4 Al by 0.20 Å inwards on average.", "Some of its spins oppose each other, with up to 0.8 μB on one atom.", "A learned potential (PET-OMat) gave DFT its first guesses, and found no other low minimum by pushing the atoms around this vacancy. From the undistorted crystal, DFT reached the same energy. Also relaxed: Si1, 0.26 eV higher (its largest move is Si's 0.48 Å); Si3, 0.40 eV higher (its largest move is Al's 0.32 Å and its shortest new contact is Al–Si at 3.00 Å). That comparison is only on the relaxation's coarser k-points.", "It came out with a moment of 0.4 μB, which isn't settled, since r²SCAN gives false moments to some non-magnetic metals."]}, "run_times": {"this_property": ["The learned potential PET-OMat, relaxations of a supercell with a vacancy (89 atoms, 3 defect positions): 67 s on 16 vCPUs (AMD EPYC).", "r²SCAN relaxation in a fixed cell, 11 runs (16 k-points): from 49 s (90 atoms, 5 steps) to 4.1 min (89 atoms, spin-polarised, 5 steps) on 16 vCPUs, summing to 23 min.", "r²SCAN single point, 17 runs: from 45 s (89 atoms, 16 k-points) to 10 min (89 atoms, 144 k-points, spin-polarised) on 16 vCPUs (AMD EPYC), summing to 66 min.", "r²SCAN single point (18 atoms, 80 k-points): 14 s on 4 vCPUs (AMD EPYC).", "Together these used 24 vCPU-hours.", "Its runs, timed or not, include those on the perfect crystal, but not any shared ones behind its element's energy."]}}